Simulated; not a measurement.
{"material": "amorphous Si₁₂Te₈₈", "nominal_atomic_percent": {"Si": 12.0, "Te": 88.0}, "how_its_cells_were_made": "A learned potential (a NEP) cooled 6 melts of about 100 atoms (starting temperature 1200 K) at 0.7 K/ps, under 0.3 GPa, and another, PET-MAD, annealed them. VASP, in r²SCAN+rVV10 without spin, then relaxed each glass's atoms and volume at 0 K. The melts were cooled under a load, which was chosen to bring six trial glasses near their measured densities. So fast a quench leaves more disorder than a real glass has, and the composition may really crystallise or unmix.", "cell": "Number 2 of 6. One cell's values scatter about the glass's.", "atoms_in_the_cell": {"Si": 12, "Te": 88}, "structure": {"method": "A learned potential's quench, last relaxed in r²SCAN+rVV10 by our DFT code.", "cubic_cell_side_angstrom": 15.349, "positions_angstrom": {"Si": [[10.13, 5.18, 0.58], [7.01, 7.22, 7.69], [6.95, 2.96, 1.2], [5.58, 9.63, 0.39], [14.79, 15.26, 13.93], [8.87, 0.61, 8.24], [12.03, 2.49, 5.62], [9.15, 8.71, 14.74], [1.48, 11.13, 7.6], [7.91, 12.26, 13.88], [3.07, 12.08, 10.34], [4.21, 3.46, 13.99]], "Te": [[2.45, 3.57, 2.4], [4.89, 11.05, 3.8], [10.19, 8.8, 5.69], [14.48, 1.4, 11.9], [1.87, 14.51, 14.27], [12.42, 4.59, 1.52], [13.59, 10.59, 1.44], [14.04, 1.21, 4.72], [13.31, 13.22, 13.51], [4.28, 4.78, 11.82], [0.31, 5.07, 3.15], [8.79, 12.72, 2.99], [8.66, 2.61, 6.7], [2.01, 8.58, 11.62], [6.89, 3.38, 3.72], [6.32, 12.06, 0.51], [7.26, 11.09, 5.19], [12.57, 11.66, 10.27], [0.39, 11.51, 13.48], [6.98, 14.34, 7.83], [8.71, 1.76, 10.56], [14.01, 1.18, 0.63], [11.02, 14.65, 8.15], [3.44, 7.93, 9.2], [5.8, 1.67, 10.46], [2.33, 0.39, 8.62], [2.36, 15.34, 3.36], [6.66, 12.45, 11.71], [13.71, 4.75, 9.81], [0.34, 6.74, 0.46], [7.03, 9.2, 9.23], [13.23, 3.4, 14.39], [12.66, 13.93, 3.39], [8.74, 6.3, 2.37], [9.26, 2.84, 0.19], [15.26, 3.58, 5.77], [13.09, 8.67, 11.13], [4.97, 7.69, 6.3], [14.42, 9.2, 5.0], [1.76, 3.42, 14.61], [9.31, 8.43, 10.58], [5.61, 8.55, 2.7], [13.19, 10.81, 7.57], [0.71, 11.08, 10.04], [12.14, 8.26, 7.64], [0.29, 12.97, 6.25], [9.04, 6.44, 6.46], [10.14, 10.93, 13.98], [13.81, 9.5, 13.71], [6.7, 5.03, 8.91], [4.63, 5.05, 3.56], [6.77, 8.33, 13.95], [9.78, 11.57, 10.62], [2.42, 2.25, 5.96], [12.36, 1.99, 8.15], [1.57, 2.85, 11.84], [9.99, 1.39, 4.61], [15.15, 14.56, 8.46], [13.29, 7.72, 1.56], [5.62, 4.87, 0.2], [3.94, 11.66, 7.98], [1.18, 13.63, 1.49], [0.38, 10.82, 3.15], [10.7, 14.34, 1.37], [6.89, 15.02, 3.78], [5.34, 1.29, 13.56], [3.62, 4.95, 6.29], [10.45, 6.69, 13.85], [3.14, 14.48, 11.04], [14.99, 6.59, 8.02], [3.06, 9.71, 15.33], [14.1, 6.14, 12.15], [2.1, 5.54, 9.0], [10.71, 3.84, 9.75], [10.87, 12.34, 4.79], [3.43, 6.95, 13.42], [4.34, 10.61, 11.99], [9.27, 12.27, 7.96], [10.98, 14.93, 12.71], [4.44, 14.18, 4.8], [8.38, 5.64, 11.09], [1.44, 8.87, 6.37], [12.35, 4.91, 5.3], [8.74, 14.68, 14.3], [5.88, 0.67, 0.96], [9.73, 8.84, 1.84], [2.63, 7.67, 1.89], [5.35, 1.42, 7.76]]}}, "density": {"method": "The volume that VASP's r²SCAN+rVV10 gave after the learned potential's quench.", "known_error": "It was about 4% under the measured density in 32 chalcogenide glasses and films.", "g_per_cm3": 5.31}, "thermal_conductivity": {"method": "Calculated by the harmonic theory of Allen and Feldman, in r²SCAN+rVV10 without spin, by our plane-wave PAW DFT code. That relaxed the cell's atoms again at its volume, to 0.003 eV/Å, and found its force constants by perturbation theory, at 300 eV and Γ. They were interpolated to 4×4×4 wavevectors. The long-ranged forces of the Born charges are left out in this cell, where the filled and empty levels at that k-point, which may be a defect's, lie within 0.5 eV, and the levels there are smeared by 0.05 eV. A mode's diffusivity sums its couplings to the others by the heat flux, and we gave that sum's delta function a Gaussian's standard deviation of 0.27 meV, which is four spacings of the lower half of the modes. The modes have Bose–Einstein statistics, and the structure is frozen at every temperature. Anharmonicity, the long free paths of sound waves, any electrons' heat and a film's interfaces are left out.", "known_error": "It usually reads low, and it failed its check on changes. For about 35 chalcogenide glasses and films at room temperature, it gave a median of about 0.75 of the measured value, and 0.6 to 1.15 for eight in ten. Most bulk selenides read about 0.7, as did Ge₂Sb₂Te₅, the best-measured film, while one laboratory's films and two Te-rich glasses mostly read high. It followed the changes among bulk Ge–Ga–Se glasses, but among like tellurides it did worse than assuming none. Other temperatures are unchecked, and many such glasses soften or crystallise below 600 K.", "cautions": ["Some of these results are doubtful; see the notes after them."], "at_300_k_w_per_m_k": 0.124, "along_x_y_and_z_at_300_k_w_per_m_k": [0.124, 0.129, 0.119], "by_temperature_w_per_m_k": {"100 K": 0.118, "150 K": 0.122, "200 K": 0.123, "250 K": 0.124, "300 K": 0.124, "400 K": 0.124, "500 K": 0.125, "600 K": 0.125}, "notes_on_the_results": {"cautions": ["In this cell, some interpolated modes away from Γ are imaginary, and are left out."]}}, "run_times": ["r²SCAN+rVV10 relaxation, perturbation theory and Allen–Feldman sums in our DFT code (100 atoms): 2,977 s on 16 vCPUs (AMD EPYC)."]}